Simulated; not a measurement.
{"material": "Zr₅Te₄ on SiGe(001)", "family": "metallic compounds on silicon and germanium", "design": {"semiconductor": "SiGe", "face": "(001)", "contact": "Zr5Te4"}, "name": "Zr₅Te₄ on SiGe(001)", "semiconductor": "SiGe", "semiconductor_face": "(001)", "contact": "Zr5Te4", "contact_structure": "relaxed from COD 8101423", "contact_space_group": "I4/m", "spin": "none, so any magnetic order is left out", "terminating_element": null, "segregated_element": null, "method": "Periodic cells of alternating semiconductor and contact, each with two interfaces and its own orientation of the contact, which takes the strain. The learned potential PET-MAD chose each cell's endings and arrangement. Our DFT code then relaxed all but the semiconductor's middle in r²SCAN (PAW, 480 eV). A barrier joins r²SCAN's Fermi level to the bulk's HSE06 band edges through the electrostatic potential in that middle, with spin–orbit coupling in the valence edge. It and the interface energy are means of the cell's two interfaces. The interface energy is against the bulk semiconductor and the strained contact, whose strain energy is the learned potential's, at the chemical potentials given, which are in the middle of any range that is left free, and against the pure element for any added atoms. That with no reservoir has each cell at the potentials that favour it least, of those that the two crystals allow. A relaxation has settled once its forces are under 0.12 eV/Å and the next step promises under 0.03 eV, or once they are under 0.35 eV/Å and two steps have gained under 0.03 eV.", "check_against_measurements": {"summary": "This method failed its comparison with measurements on such contacts. Against published barriers of 12 compound contacts on Si and Ge, half of them sputtered nitrides and most with one reading, it was 0.30 eV off (root mean square). The difference between two contacts was 0.36 eV off, which is worse than the 0.26 eV of predicting none, and had the right sign in only 7 of 18 pairs that differ by 0.2 eV or more. Three of the nitrides, including the worst miss, had an amorphous layer at the interface, which the calculation lacks, but it fails without them too. SiGe and interface energies are unchecked. So these values are this method's, and aren't known to be a real contact's.", "properties": {}}, "notes": ["with one cell, the barrier is that of the arrangement found, and another search could give a different one", "every interface is clean and at 0 K; the search lets the outer 3 to 4 Å of each crystal mix, which for a reactive metal can take up most or all of the contact, as that may be only 11 Å thick", "the search is short and can miss the lowest arrangement, and the barriers have no image lowering or band bending", "the k-mesh is shifted to leave out the zone's centre, so states at a band's very edge aren't sampled; a negative barrier means that the Fermi level lies in the band, and its size is rough", "VASP supplied the band edges' small steps from the k-mesh to the true extrema, and the spin–orbit shift", "SiGe is an ordered crystal, which stands for the alloy with equal parts"], "electron_barrier_eV": 0.68, "hole_barrier_eV": 0.36, "hse06_band_gap_eV": 1.03, "interface_energy_J_per_m2": 0.72, "interface_energy_with_no_reservoir_J_per_m2": 0.9, "values_are": "means over the cells", "cells_without_a_result": 0, "barrier_standard_error_eV": 0.21, "barrier_standard_error_is": "from the difference between a cell's two interfaces", "chemical_potentials_against_the_elements_eV": {"Si": 0.01, "Ge": 0.01, "Zr": -0.87, "Te": -1.09}, "cells": [{"contact_face": "(101)", "contact_strains_percent": [2.2, -3.8], "area_angstrom2": 61.5, "formula": "Ge41Si39Te14Zr19", "electron_barrier_eV": 0.68, "hole_barrier_eV": 0.36, "interface_energy_J_per_m2": 0.72, "rough_electron_barriers_at_the_semiconductors_upper_and_lower_faces_from_the_field_in_its_middle_eV": [0.88, 0.47], "k_mesh": [4, 4, 1], "largest_force_eV_per_angstrom": 0.103, "relaxation_settled": true, "thickest_mixed_layer_angstrom": 0.8, "contact_atoms": 33, "contact_atoms_over_3.6_angstrom_from_the_semiconductors": 19, "structure_from_the_learned_potential": {"lattice_angstrom": [[7.841, 0.0, 0.0], [0.0, 7.841, 0.0], [1.693, 3.828, 41.561]], "species": ["Te", "Zr", "Te", "Te", "Zr", "Zr", "Te", "Ge", "Zr", "Zr", "Ge", "Ge", "Ge", "Si", "Si", "Si", "Si", "Ge", "Ge", "Ge", "Ge", "Si", "Si", "Si", "Si", "Ge", "Ge", "Ge", "Ge", "Si", "Si", "Si", "Si", "Ge", "Ge", "Ge", "Ge", "Si", "Si", "Si", "Si", "Ge", "Ge", "Ge", "Ge", "Si", "Si", "Si", "Si", "Ge", "Ge", "Ge", "Ge", "Si", "Si", "Si", "Si", "Ge", "Ge", "Ge", "Ge", "Si", "Si", "Si", "Si", "Ge", "Ge", "Ge", "Ge", "Si", "Si", "Si", "Si", "Ge", "Ge", "Ge", "Ge", "Si", "Si", "Si", "Si", "Ge", "Ge", "Ge", "Ge", "Si", "Ge", "Si", "Zr", "Si", "Zr", "Te", "Zr", "Zr", "Te", "Te", "Zr", "Te", "Te", "Zr", "Zr", "Zr", "Zr", "Te", "Te", "Zr", "Te", "Te", "Zr", "Zr", "Zr", "Zr", "Te"], "cartesian_positions_angstrom": [[0.152, 0.565, -17.276], [1.794, 5.919, -17.133], [3.475, 3.478, -17.014], [7.249, 4.406, -16.206], [2.734, 0.812, -15.937], [4.709, 5.829, -15.628], [5.273, 1.682, -14.662], [2.342, 6.382, -14.426], [2.549, 3.689, -14.171], [7.593, 5.635, -13.574], [5.178, 4.166, -13.358], [1.926, 0.715, -13.197], [5.568, 7.457, -13.138], [0.829, 3.812, -11.93], [7.777, 0.072, -11.927], [3.733, 0.049, -11.694], [3.428, 3.901, -11.609], [0.105, 5.857, -10.552], [0.034, 2.006, -10.468], [3.839, 5.903, -10.359], [3.925, 1.97, -10.301], [5.928, 5.871, -9.151], [5.934, 2.025, -9.036], [1.938, 1.898, -8.974], [1.928, 5.896, -8.968], [5.922, 7.838, -7.706], [5.892, 3.97, -7.648], [1.926, 3.901, -7.628], [1.946, 7.825, -7.561], [3.913, 3.927, -6.26], [3.96, -0.005, -6.26], [-0.013, 3.926, -6.231], [-0.023, -0.003, -6.226], [3.921, 5.881, -4.852], [3.921, 1.96, -4.852], [0.0, 5.881, -4.852], [0.0, 1.96, -4.852], [5.881, 1.96, -3.465], [5.881, 5.881, -3.465], [1.96, 1.96, -3.465], [1.96, 5.881, -3.465], [5.881, 3.921, -2.079], [5.881, 0.0, -2.079], [1.96, 3.921, -2.079], [1.96, 0.0, -2.079], [0.0, 0.0, -0.693], [0.0, 3.921, -0.693], [3.921, 0.0, -0.693], [3.921, 3.921, -0.693], [0.0, 1.96, 0.693], [0.0, 5.881, 0.693], [3.921, 1.96, 0.693], [3.921, 5.881, 0.693], [1.96, 5.881, 2.079], [1.96, 1.96, 2.079], [5.881, 5.881, 2.079], [5.881, 1.96, 2.079], [1.96, 0.0, 3.465], [1.96, 3.921, 3.465], [5.881, 0.0, 3.465], [5.881, 3.921, 3.465], [3.921, 3.921, 4.852], [3.921, 0.0, 4.852], [7.841, 3.921, 4.852], [7.841, 0.0, 4.852], [3.934, 5.874, 6.238], [3.932, 1.963, 6.226], [7.832, 5.874, 6.266], [7.828, 1.967, 6.25], [1.977, 2.005, 7.598], [1.983, 5.853, 7.626], [5.859, 1.938, 7.655], [5.86, 5.878, 7.68], [2.002, 0.024, 8.906], [5.822, 3.889, 9.056], [2.0, 3.914, 9.07], [5.843, 7.839, 9.094], [0.101, 0.025, 10.311], [7.815, 3.825, 10.368], [3.808, 0.096, 10.466], [3.924, 3.84, 10.579], [0.126, 5.856, 11.617], [0.269, 1.898, 11.774], [3.816, 5.935, 11.818], [3.711, 1.914, 12.1], [5.985, 6.61, 12.776], [6.022, 1.326, 13.109], [1.822, 5.238, 13.286], [1.644, 2.083, 14.163], [1.078, 7.353, 14.32], [3.664, 6.913, 14.677], [5.954, 4.983, 14.721], [6.6, 0.052, 15.486], [0.829, 5.166, 15.864], [4.048, 1.697, 15.921], [7.817, 2.519, 16.68], [1.688, 0.101, 17.02], [3.388, 5.439, 17.219], [7.071, 6.389, 18.047], [2.479, 2.865, 18.168], [4.5, 0.04, 18.35], [7.578, 1.127, 19.325], [1.747, 6.115, 19.555], [5.03, 2.632, 19.642], [0.839, 3.553, 20.503], [2.588, 1.028, 20.682], [4.351, 6.351, 20.871], [0.13, 7.293, 21.719], [3.428, 3.796, 21.85], [5.437, 0.953, 22.014], [0.655, 2.041, 22.979], [2.632, 6.95, 23.165], [5.96, 3.46, 23.446]]}, "structure_relaxed_in_r2scan": {"lattice_angstrom": [[7.841, 0.0, 0.0], [0.0, 7.841, 0.0], [1.616, 3.802, 41.495]], "species": ["Te", "Zr", "Te", "Te", "Zr", "Zr", "Te", "Ge", "Zr", "Zr", "Ge", "Ge", "Ge", "Si", "Si", "Si", "Si", "Ge", "Ge", "Ge", "Ge", "Si", "Si", "Si", "Si", "Ge", "Ge", "Ge", "Ge", "Si", "Si", "Si", "Si", "Ge", "Ge", "Ge", "Ge", "Si", "Si", "Si", "Si", "Ge", "Ge", "Ge", "Ge", "Si", "Si", "Si", "Si", "Ge", "Ge", "Ge", "Ge", "Si", "Si", "Si", "Si", "Ge", "Ge", "Ge", "Ge", "Si", "Si", "Si", "Si", "Ge", "Ge", "Ge", "Ge", "Si", "Si", "Si", "Si", "Ge", "Ge", "Ge", "Ge", "Si", "Si", "Si", "Si", "Ge", "Ge", "Ge", "Ge", "Si", "Ge", "Si", "Zr", "Si", "Zr", "Te", "Zr", "Zr", "Te", "Te", "Zr", "Te", "Te", "Zr", "Zr", "Zr", "Zr", "Te", "Te", "Zr", "Te", "Te", "Zr", "Zr", "Zr", "Zr", "Te"], "cartesian_positions_angstrom": [[0.201, 0.562, -17.218], [1.877, 5.894, -17.123], [3.57, 3.461, -17.014], [7.347, 4.386, -16.151], [2.769, 0.828, -15.911], [4.778, 5.793, -15.63], [5.295, 1.742, -14.618], [2.423, 6.349, -14.419], [2.6, 3.638, -14.198], [7.658, 5.717, -13.606], [5.251, 4.189, -13.313], [1.881, 0.7, -13.197], [5.544, 7.43, -13.203], [0.85, 3.806, -11.988], [7.736, 0.07, -11.891], [3.726, 0.026, -11.718], [3.461, 3.905, -11.625], [0.093, 5.827, -10.561], [0.017, 2.04, -10.487], [3.824, 5.902, -10.353], [3.925, 1.955, -10.322], [5.917, 5.863, -9.142], [5.92, 2.034, -9.032], [1.933, 1.895, -8.996], [1.912, 5.888, -8.966], [5.919, 7.84, -7.714], [5.88, 3.97, -7.637], [1.914, 3.89, -7.636], [1.93, 7.827, -7.574], [3.9, 3.926, -6.258], [3.949, -0.005, -6.269], [-0.017, 3.924, -6.23], [-0.028, -0.002, -6.227], [3.921, 5.881, -4.852], [3.921, 1.96, -4.852], [0.0, 5.881, -4.852], [0.0, 1.96, -4.852], [5.881, 1.96, -3.465], [5.881, 5.881, -3.465], [1.96, 1.96, -3.465], [1.96, 5.881, -3.465], [5.881, 3.921, -2.079], [5.881, 0.0, -2.079], [1.96, 3.921, -2.079], [1.96, 0.0, -2.079], [0.0, 0.0, -0.693], [0.0, 3.921, -0.693], [3.921, 0.0, -0.693], [3.921, 3.921, -0.693], [0.0, 1.96, 0.693], [0.0, 5.881, 0.693], [3.921, 1.96, 0.693], [3.921, 5.881, 0.693], [1.96, 5.881, 2.079], [1.96, 1.96, 2.079], [5.881, 5.881, 2.079], [5.881, 1.96, 2.079], [1.96, 0.0, 3.465], [1.96, 3.921, 3.465], [5.881, 0.0, 3.465], [5.881, 3.921, 3.465], [3.921, 3.921, 4.852], [3.921, 0.0, 4.852], [7.841, 3.921, 4.852], [7.841, 0.0, 4.852], [3.938, 5.876, 6.24], [3.934, 1.964, 6.224], [7.838, 5.876, 6.273], [7.833, 1.968, 6.253], [1.985, 2.007, 7.599], [1.993, 5.855, 7.633], [5.861, 1.938, 7.653], [5.863, 5.883, 7.683], [2.013, 0.031, 8.912], [5.828, 3.891, 9.047], [2.009, 3.916, 9.081], [5.853, 7.844, 9.11], [0.115, 0.042, 10.321], [7.815, 3.82, 10.363], [3.814, 0.103, 10.48], [3.946, 3.834, 10.579], [0.134, 5.858, 11.607], [0.252, 1.913, 11.807], [3.832, 5.934, 11.826], [3.707, 1.923, 12.132], [6.04, 6.666, 12.818], [6.029, 1.386, 13.135], [1.82, 5.21, 13.307], [1.648, 2.067, 14.181], [1.075, 7.337, 14.281], [3.673, 6.919, 14.636], [5.975, 4.985, 14.722], [6.59, 0.036, 15.487], [0.836, 5.151, 15.89], [4.04, 1.669, 15.918], [7.793, 2.53, 16.683], [1.652, 0.109, 16.988], [3.401, 5.444, 17.177], [7.048, 6.408, 18.047], [2.451, 2.905, 18.154], [4.489, 0.038, 18.347], [7.562, 1.111, 19.372], [1.754, 6.102, 19.514], [5.018, 2.643, 19.614], [0.816, 3.554, 20.49], [2.584, 1.027, 20.672], [4.347, 6.342, 20.857], [0.138, 7.255, 21.724], [3.405, 3.793, 21.838], [5.46, 0.962, 21.979], [0.639, 2.007, 22.946], [2.644, 6.906, 23.162], [5.96, 3.463, 23.415]]}}], "notes_on_the_results": {"notes": ["the search could add or remove atoms at the chemical potentials given, as if from a reservoir, and the interface energy includes what that gained; had the two crystals been their only source, with pure elements left over, the same cells would give 0.90 J/m², or less if those elements reacted in turn"]}, "run_times": ["structure search with the learned potential PET-MAD (113 atoms): 566 s on 16 vCPUs (AMD EPYC).", "r²SCAN relaxation in our DFT code (113 atoms): 127 s on 16 vCPUs (AMD EPYC).", "r²SCAN single point in our DFT code (113 atoms): 597 s on 16 vCPUs (AMD EPYC)."]}